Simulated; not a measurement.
{"formula": "NiPtSi2", "space_group": "P2_1/m", "property": "surface energy and work function", "of": {"face": "(1 1 -1)", "termination": "Ni, with Si at 0.83 Å beneath it as cut"}, "method": {"name": "r²SCAN on a slab", "program": "dft", "known_error": "In our r²SCAN tests, work functions were 0.2 eV too low on average and up to 0.7 (37 faces of 16 crystals), and five elements' mean surface energies within 21% of measurement; compounds' are untested."}, "notes": ["The slab has no spin, so any moment that Ni would take up at the face is left out.", "The surface stress is rough: in our test on one face of a metal, it went from 0.8 to 1.9 N/m with the mesh and the thickness.", "The cut breaks 14.5 Ni–Si (2.35 to 2.43 Å), 9.6 Pt–Si (2.42 to 2.60 Å), 4.8 Ni–Pt (2.71 Å), 2.4 Ni–Ni (2.85 Å), 2.4 Pt–Pt (2.92 Å) and 2.4 Si–Si (2.62 Å) bonds per nm², for the two new faces together.", "The slab is bare and stoichiometric. A learned potential (PET-OMat) chose its cut and starting positions, from which r²SCAN relaxed it. A reconstruction may have been missed, and no other thickness was tried.", "The values leave out spin–orbit coupling."], "values": {"surface_energy_J_per_m2": 1.45, "work_function_eV": 4.9, "tensile_surface_stress_averaged_over_directions_N_per_m": 1.2, "outer_atoms_move_out_from_slab_middle_A": {"Ni": -0.68}}, "structure": {"cell": {"a": 5.298, "b": 3.489, "c": 5.858, "beta": 90.32}, "sites": [["Ni", "2e", 0.0045, 0.25, 0.3078], ["Pt", "2e", 0.5011, 0.25, 0.1994], ["Si", "2e", 0.1608, 0.25, 0.918], ["Si", "2e", 0.7023, 0.25, 0.5812]], "relaxed_in": "r²SCAN", "starting_structure": "an ordered model of a disordered alloy, made by putting other elements into a structure from the Materials Project or the Crystallography Open Database and relaxing it with the learned potential PET-OMat", "slab": {"atoms": 32, "thickness_A": 10.4, "surface_cell": {"a": 6.34, "b": 6.82, "gamma": 106.6}}}, "ground_state": {"method": "r²SCAN", "program": "dft", "energy_above_hull_meV_per_atom": 0, "magnetic_order": "none"}, "run_times": {"this_property": ["The learned potential PET-OMat, first guess at the structure, which DFT may not use (8 atoms): 7 s on 4 vCPUs (Intel Xeon).", "The learned potential PET-OMat, screening and relaxations of candidate slabs, 3 runs (at most 112 atoms): from 45 s (1 face) to 2.8 min (14 faces) on 16 vCPUs, summing to 4.4 min.", "r²SCAN relaxation in a fixed cell, 4 runs (cell with vacuum): from 42 s (32 atoms, 36 k-points, 5 steps) to 89 s (48 atoms, 42 k-points, 7 steps) on 16 vCPUs (AMD EPYC), summing to 4.2 min.", "r²SCAN single point, 8 runs: from 22 s (8 atoms, 2,080 k-points) to 1.7 min (48 atoms, 88 k-points, cell with vacuum) on 16 vCPUs (AMD EPYC), summing to 6.8 min.", "Together these used 4.1 vCPU-hours.", "These runs were for 4 cuts of its faces together."]}}